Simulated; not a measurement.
{"formula": "CsBeVSe3", "space_group": "Cmcm", "property": "effective masses", "method": {"name": "r²SCAN+rVV10 without spin–orbit coupling or phonons, as the bare bands' conductivity masses, averaged over each edge's carriers at 300 K", "program": "Our DFT code and BoltzTraP2 26.3.1", "known_error": "We have no test on magnets, whose masses depend strongly on the functional."}, "notes": ["A carrier's mass is the harmonic mean over directions.", "The distance to the next band is the least at one k-point, among the states within 0.1 eV of the edge.", "The moments are held in their order, which a real crystal may have lost at 300 K. Another order, even of nearly the same energy, can halve or double a heavy mass.", "Coordinates of k are in the reciprocal axes of the conventional cell.", "The remaining notes are on the crystal's structure and ground state.", "Without a U, the gap in r²SCAN+rVV10 of a compound with moments on an open d shell can be several times too narrow.", "r²SCAN+rVV10 can choose the wrong magnetic order, or give one to a crystal that really has none."], "caution": "Some of these results are doubtful; see the notes after them.", "structure": {"cell": {"a": 3.72, "b": 15.809, "c": 10.01}, "sites": [["Cs", "4c", 0, 0.2595, 0.25], ["Be", "4c", 0, 0.5347, 0.25], ["V", "4a", 0, 0, 0], ["Se", "4c", 0, 0.9505, 0.25], ["Se", "8f", 0, 0.3928, 0.5587]], "relaxed_in": "r²SCAN+rVV10", "starting_structure": "a calculated one from the Open Quantum Materials Database"}, "values": {"electron_mass_mₑ": 1.6, "electron_masses_by_direction_mₑ": {"along a": 0.57, "along c": 14, "along b": 15}, "electron_density_of_states_mass_mₑ": 3.3, "effective_density_of_conduction_states_at_300_K_per_cm3": 1.5e+20, "conduction_bottom_at": "zone-boundary point k = (0, 1, 0.5)", "distance_to_the_next_conduction_band_of_its_spin_eV": 0.97, "hole_mass_mₑ": 1.0, "hole_masses_by_direction_mₑ": {"along a": 0.41, "along c": 2.0, "along b": 16}, "hole_density_of_states_mass_mₑ": 2.0, "effective_density_of_valence_states_at_300_K_per_cm3": 7.3e+19, "valence_top_at": "zone-boundary point k = (0, 0, 0.5)", "distance_to_the_next_valence_band_of_its_spin_eV": 0.13}, "ground_state": {"method": "r²SCAN+rVV10", "program": "our DFT code", "energy_above_hull_meV_per_atom": 25, "magnetic_order": "antiferromagnetic"}, "repeats": [{"of": "a calculation of effective masses", "report": ["Carrier masses, on the structure that our DFT code relaxed, by BoltzTraP2 on VASP's bands in r²SCAN+rVV10 without spin–orbit coupling, whose gap is 0.37 eV. They are averaged over the carriers in all of a band edge's valleys at 300 K, with one relaxation time. Below, k is in the reciprocal axes of the conventional cell.", "Electrons, whose edge lies at the zone-boundary point k = (0, 1, 0.5): 0.55 mₑ along a, 15.0 along c and 15.0 along b, with a harmonic mean of 1.54. Their density-of-states mass, with all bands and valleys, is 3.26 mₑ. At the edge's own wavevector, the next band of its spin lies 1.00 eV higher. Among the states within 0.1 eV of the edge, that vertical distance falls to about 0.95 eV.", "Holes, whose edge lies at the zone-boundary point k = (0, 0, 0.5): 0.40 mₑ along a, 2.08 along c and 16.6 along b, with a harmonic mean of 0.98. Their density-of-states mass, with all bands and valleys, is 1.98 mₑ. At the edge's own wavevector, the next band of its spin lies 0.38 eV lower. Among the states within 0.1 eV of the edge, that vertical distance falls to about 0.14 eV.", "Each run chooses its own uniform k-mesh, which here has 180 points, so part of any difference from another run may be the mesh's."], "run_times": {"this_calculation": ["BoltzTraP2, band interpolation and Boltzmann transport (12 atoms, 10 bands, 703 irreducible k-points): 38 s on 4 vCPUs (AMD EPYC)."]}}], "notes_on_the_results": {"notes": ["HSE06 puts the conduction bottom at zone-boundary point k = (0, 1, 0), so the electrons' masses may differ from these.", "HSE06 puts the valence top at Γ, so the holes' masses may differ from these.", "The gap of these bands, 0.36 eV, is well under HSE06's, 1.25, but HSE06 can overstate the gaps of such compounds, so either may be the nearer.", "The real crystal may be a metal, without these band edges.", "The remaining notes are on the crystal's structure and ground state.", "Against the structure on which the magnetic orders were first compared, the lowest one's relaxation strains the crystal by up to 1.4%."]}, "run_times": {"this_property": ["Our DFT code, r²SCAN+rVV10 single point with band energies, 6 runs (12 atoms, 160 k-points, spin-polarised): from 27 s (bands at 56 k-points) to 59 s (bands at 248 k-points) on 16 vCPUs (Intel Xeon), summing to 4.5 min.", "BoltzTraP2, band interpolation and Boltzmann transport (12 atoms, 10 bands, 704 irreducible k-points): 29 s on 4 vCPUs (Intel Xeon).", "Together these used 74 vCPU-minutes."]}}